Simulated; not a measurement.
{"material": "amorphous SiO₂/largely crystalline HfO₂ with an oxide layer of 75% Sn and 25% Mg", "family": "dipole layers between amorphous silica and largely crystalline hafnia", "design": {"dopant": "Sn", "codopant": "Mg", "share": 25}, "added_cations_1e14_per_cm2": {"Mg": 1.81, "Sn": 5.44}, "method": "Learned potentials made this structure. NEP89 quenched the two films, and PET-MAD relaxed them, and then, with every mass set to 25 u, melted the middle of the stack at 5000 K, held it at 3200 K for 4.5 ps, cooled it to 1400 K in 9 ps and then to 100 K, and relaxed it. r²SCAN at 500 eV (PAW, Γ point, dipole correction) then relaxed it for up to 12 steps, towards 0.12 eV/Å. Atoms tagged 0 stayed where the potentials put them, and those tagged 2 moved as one body. The undoped stacks' and crystalline oxides' values were calculated beforehand in the DFT code, with the same PAW files. A threshold shift is the vacuum step of a blank, which is the same stack with a layer of HfO₂, less this stack's.", "check_against_measurements": "This method missed its check: for six elements, differences between mean shifts were 0.32 V off, where 0.25 was allowed and predicting no change gives 0.44. That supports a large change's direction, and not its size. The other quantities are unchecked. No measured shift was compared for Sn.", "limits": "There is no silicon channel, gate metal or fixed charge, and the layer was put at the interface by hand. The potentials have no explicit long-range electrostatics. PET-MAD's energies favour large dipoles more than r²SCAN's do, so it probably exaggerates differences between layers. The slab's free faces can set its gap. The melt's height is fixed by an assumed volume for each oxide, which the added thickness mostly repeats.", "note": "This is one small glass. Its step scatters from glass to glass by 0.6 to 1.2 V, depending on the layer, so only the mean of many is a prediction. A state's shares are as the DFT code divides it among the atoms, and another division would give other shares.", "zero_of_the_shifts": "The blank only adds HfO₂ to HfO₂, which should shift nothing, yet its vacuum step lies 0.26 ± 0.05 V from that of the stack with no layer, for an unknown cause. So the zero of these shifts is unsure by about that much, and those from the blank were mostly more negative than the measured ones. This layer's mean shift is negative from the blank and positive from the stack with no layer, so the calculation doesn't show which way it moves a threshold.", "threshold_shift_of_all_cells_V": {"mean": -0.098, "standard_error": 0.077, "cells": 116, "mean_from_the_stack_with_no_layer": 0.179}, "left_out_of_the_mean_because": "the gap was under 0.2 eV", "r2SCAN": {"vacuum_step_hafnia_less_silica_eV": -0.931, "slab_gap_eV": 0.009, "highest_filled_state_shares": {"O": 0.85, "Si": 0.01, "Hf": 0.03, "Sn": 0.11, "Mg": 0.0}, "lowest_empty_state_shares": {"O": 0.74, "Si": 0.02, "Hf": 0.02, "Sn": 0.23, "Mg": 0.0}, "threshold_shift_V": -0.435, "largest_force_left_eV_per_angstrom": 0.104, "dopants": {"Mg": {"effective_coordination_number": 4.63, "oxygen_bond_angstrom": 2.034, "share_of_its_oxygens_on_Si": 0.4, "share_of_its_oxygens_on_Hf": 0.5}, "Sn": {"effective_coordination_number": 4.95, "oxygen_bond_angstrom": 2.07, "share_of_its_oxygens_on_Si": 0.48, "share_of_its_oxygens_on_Hf": 0.56}}, "Si_O_Si_bridges": 40, "oxygens_on_one_Si": 17, "O_O_bonds": 0}, "structure_from_the_learned_potentials": {"cell_angstrom": [10.5, 10.5, 29.0], "elements": "O O O O O Si Si O Si Si Si Si O O O O O O Si O O O Si O Si Si O Si Si O O O O O O Si O O O O Si O O O O Si Si Si O O O Si Si Si O O O O O O O Si O O O Si O O Si Si O O Hf O O O Hf Hf O O O O Hf O O Hf O O Hf O Hf O O O Hf O O O O O Hf Hf O O O O O O O Hf O O O O O O O Hf Hf Hf Hf O O O O O Hf O O Hf Hf O O Hf Hf O O Hf Hf O Hf Hf O O O O O O O O O Sn O O O Sn Sn Sn Sn Sn O O Mg O O Mg", "tags": "0001110111010010110000111011001110100011000101001010110000100111100011111221121121211121112222111222211222222112111211222111222222121121121112211111111111111111111111", "positions_angstrom": [[0.65, 7.372, 8.694], [7.923, 1.244, 8.923], [8.606, 9.774, 5.91], [10.3, 2.175, 16.07], [2.682, 9.602, 10.965], [7.444, 7.161, 10.027], [7.054, 9.508, 6.352], [6.309, 8.201, 10.504], [7.981, 2.876, 9.321], [6.219, 4.624, 11.045], [3.577, 5.791, 7.285], [0.491, 5.158, 15.018], [9.646, 9.429, 8.218], [1.666, 3.479, 5.358], [8.93, 7.714, 10.191], [0.365, 2.667, 7.456], [9.319, 2.646, 13.296], [2.47, 6.89, 10.803], [6.63, 6.561, 7.088], [2.725, 1.775, 6.979], [2.504, 6.864, 6.686], [7.392, 6.573, 8.532], [9.122, 7.576, 15.197], [0.763, 1.119, 11.375], [5.665, 8.546, 11.988], [6.426, 0.661, 8.66], [5.735, 0.783, 10.088], [9.113, 2.598, 14.934], [10.016, 9.482, 6.649], [9.395, 3.806, 5.585], [3.982, 10.11, 14.417], [0.682, 9.406, 17.837], [4.304, 7.734, 12.199], [0.58, 0.2, 6.466], [7.54, 0.564, 12.251], [1.262, 1.297, 7.469], [8.175, 3.65, 7.898], [7.003, 2.709, 5.659], [9.016, 3.028, 10.554], [4.776, 5.269, 10.661], [0.353, 3.848, 6.309], [1.536, 0.612, 8.898], [5.041, 6.431, 7.376], [5.371, 2.175, 12.435], [3.737, 4.37, 6.539], [2.787, 8.169, 11.779], [5.783, 1.675, 5.968], [3.136, 2.977, 5.974], [7.559, 3.123, 15.331], [4.432, 2.27, 5.241], [9.161, 8.647, 13.996], [7.929, 3.869, 6.312], [3.168, 5.486, 10.372], [1.383, 0.015, 10.458], [6.676, 9.743, 7.925], [6.801, 7.912, 6.183], [5.627, 1.62, 7.602], [6.175, 0.134, 5.526], [6.715, 4.273, 12.569], [0.434, 5.36, 6.926], [0.163, 8.031, 6.233], [10.123, 8.416, 9.389], [0.295, 9.294, 10.507], [6.566, 3.482, 9.933], [1.952, 8.151, 13.174], [0.928, 6.899, 7.139], [2.892, 5.455, 8.716], [7.207, 5.324, 6.201], [5.958, 0.894, 11.713], [2.488, 3.977, 12.974], [2.531, 4.341, 11.368], [2.285, 2.397, 13.238], [10.248, 2.558, 18.189], [1.53, 0.124, 21.746], [10.274, 8.229, 23.756], [6.644, 6.781, 20.196], [6.976, 8.092, 17.334], [3.278, 1.54, 22.23], [1.538, 4.932, 16.196], [9.098, 0.841, 17.879], [6.779, 0.17, 23.701], [7.744, 6.755, 15.538], [10.276, 6.789, 22.233], [2.927, 2.794, 16.157], [10.482, 6.707, 15.069], [7.567, 4.883, 16.873], [5.026, 7.903, 21.942], [1.579, 7.027, 18.171], [1.404, 10.402, 19.544], [3.151, 9.347, 19.528], [5.027, 9.376, 23.331], [8.538, 5.375, 21.747], [3.277, 0.171, 23.702], [8.524, 7.901, 21.945], [10.316, 0.042, 16.342], [3.167, 1.451, 20.054], [3.338, 7.002, 15.911], [6.773, 8.229, 23.759], [5.026, 2.655, 21.939], [6.778, 5.42, 23.702], [5.027, 4.126, 23.33], [1.644, 5.564, 19.545], [6.724, 8.297, 13.144], [10.28, 5.42, 23.706], [3.277, 5.421, 23.704], [3.278, 8.231, 23.757], [8.538, 0.123, 21.747], [1.529, 5.373, 21.747], [10.279, 0.169, 23.704], [9.966, 7.829, 18.57], [9.003, 3.928, 17.811], [8.527, 2.652, 21.944], [5.275, 6.868, 17.821], [10.253, 9.264, 20.076], [5.05, 1.734, 15.1], [1.526, 7.902, 21.946], [9.293, 8.607, 16.499], [3.485, 7.927, 18.013], [3.275, 6.791, 22.232], [6.774, 6.79, 22.233], [1.527, 9.376, 23.332], [3.604, 4.561, 18.158], [1.426, 10.452, 15.103], [3.408, 6.503, 20.027], [5.032, 0.128, 21.746], [10.279, 2.979, 23.754], [8.527, 9.375, 23.332], [6.775, 2.98, 23.755], [1.53, 2.652, 21.942], [1.529, 4.125, 23.331], [8.586, 0.088, 19.68], [3.279, 2.98, 23.756], [5.493, 9.327, 18.228], [5.36, 5.601, 19.48], [6.776, 1.542, 22.231], [10.428, 6.483, 20.05], [8.79, 0.765, 14.93], [8.53, 4.125, 23.331], [4.888, 0.183, 19.546], [6.762, 0.942, 20.058], [5.797, 3.318, 14.209], [10.278, 1.539, 22.23], [5.028, 5.376, 21.745], [6.449, 4.411, 18.405], [5.178, 10.064, 12.122], [4.622, 1.346, 17.946], [10.251, 1.431, 20.064], [8.101, 8.899, 18.8], [3.819, 4.382, 13.888], [9.598, 4.334, 15.089], [1.449, 1.238, 17.938], [2.7, 8.704, 14.932], [5.547, 4.69, 15.761], [3.314, 9.406, 16.758], [7.328, 5.82, 10.892], [3.03, 1.348, 14.701], [9.099, 4.521, 12.285], [7.592, 9.864, 14.035], [3.025, 2.565, 18.186], [3.549, 4.922, 16.018], [6.664, 9.483, 15.816], [8.359, 6.574, 17.892], [5.069, 0.062, 16.357], [1.313, 3.655, 18.988], [1.228, 4.837, 13.581], [9.442, 1.436, 11.778]]}, "structure_after_r2SCAN": {"cell_angstrom": [10.5, 10.5, 29.0], "elements": "O O O O O Si Si O Si Si Si Si O O O O O O Si O O O Si O Si Si O Si Si O O O O O O Si O O O O Si O O O O Si Si Si O O O Si Si Si O O O O O O O Si O O O Si O O Si Si O O Hf O O O Hf Hf O O O O Hf O O Hf O O Hf O Hf O O O Hf O O O O O Hf Hf O O O O O O O Hf O O O O O O O Hf Hf Hf Hf O O O O O Hf O O Hf Hf O O Hf Hf O O Hf Hf O Hf Hf O O O O O O O O O Sn O O O Sn Sn Sn Sn Sn O O Mg O O Mg", "tags": "0001110111010010110000111011001110100011000101001010110000100111100011111221121121211121112222111222211222222112111211222111222222121121121112211111111111111111111111", "positions_angstrom": [[0.65, 7.372, 8.694], [7.923, 1.244, 8.923], [8.606, 9.774, 5.91], [10.303, 2.248, 15.863], [2.717, 9.621, 10.935], [7.439, 7.176, 10.012], [7.054, 9.508, 6.352], [6.24, 8.148, 10.466], [7.965, 2.877, 9.287], [6.232, 4.631, 10.989], [3.577, 5.791, 7.285], [0.448, 5.182, 14.806], [9.646, 9.429, 8.218], [1.666, 3.479, 5.358], [8.901, 7.769, 10.196], [0.365, 2.667, 7.456], [9.294, 2.627, 13.141], [2.506, 6.902, 10.764], [6.63, 6.561, 7.088], [2.725, 1.775, 6.979], [2.504, 6.864, 6.686], [7.392, 6.573, 8.532], [9.152, 7.624, 15.011], [0.745, 1.098, 11.354], [5.645, 8.536, 11.957], [6.426, 0.661, 8.66], [5.686, 0.779, 10.05], [9.074, 2.584, 14.785], [10.016, 9.482, 6.649], [9.395, 3.806, 5.585], [3.932, 10.115, 14.239], [0.724, 9.433, 17.613], [4.275, 7.769, 12.246], [0.58, 0.2, 6.466], [7.53, 0.62, 12.151], [1.262, 1.297, 7.469], [8.175, 3.65, 7.898], [7.003, 2.709, 5.659], [9.013, 3.075, 10.519], [4.805, 5.306, 10.669], [0.353, 3.848, 6.309], [1.536, 0.612, 8.898], [5.041, 6.431, 7.376], [5.331, 2.229, 12.305], [3.737, 4.37, 6.539], [2.776, 8.183, 11.734], [5.783, 1.675, 5.968], [3.136, 2.977, 5.974], [7.528, 3.113, 15.174], [4.432, 2.27, 5.241], [9.184, 8.7, 13.817], [7.929, 3.869, 6.312], [3.19, 5.502, 10.332], [1.397, 0.008, 10.438], [6.676, 9.743, 7.925], [6.801, 7.912, 6.183], [5.627, 1.62, 7.602], [6.175, 0.134, 5.526], [6.819, 4.22, 12.493], [0.434, 5.36, 6.926], [0.163, 8.031, 6.233], [10.126, 8.418, 9.383], [0.334, 9.266, 10.502], [6.554, 3.48, 9.895], [1.871, 8.143, 13.078], [0.928, 6.899, 7.139], [2.892, 5.455, 8.716], [7.207, 5.324, 6.201], [5.938, 0.916, 11.649], [2.462, 3.965, 12.826], [2.538, 4.315, 11.235], [2.276, 2.395, 13.082], [10.243, 2.621, 17.982], [1.544, 0.187, 21.479], [10.289, 8.292, 23.489], [6.685, 6.82, 19.887], [6.937, 8.14, 17.172], [3.292, 1.604, 21.963], [1.479, 4.943, 15.988], [9.106, 0.892, 17.643], [6.793, 0.234, 23.434], [7.782, 6.778, 15.387], [10.29, 6.852, 21.966], [2.915, 2.847, 15.948], [10.489, 6.738, 14.854], [7.483, 4.859, 16.678], [5.04, 7.967, 21.676], [1.58, 7.054, 17.943], [1.42, 10.465, 19.319], [3.155, 9.41, 19.303], [5.041, 9.44, 23.064], [8.552, 5.438, 21.48], [3.291, 0.234, 23.436], [8.538, 7.964, 21.678], [10.337, 0.088, 16.169], [3.167, 1.521, 19.794], [3.332, 7.013, 15.734], [6.787, 8.293, 23.492], [5.041, 2.718, 21.672], [6.792, 5.483, 23.435], [5.041, 4.19, 23.063], [1.643, 5.6, 19.318], [6.763, 8.258, 13.046], [10.294, 5.483, 23.439], [3.291, 5.485, 23.437], [3.292, 8.294, 23.49], [8.552, 0.187, 21.48], [1.543, 5.437, 21.48], [10.293, 0.232, 23.437], [10.007, 7.912, 18.366], [8.959, 3.959, 17.576], [8.541, 2.715, 21.677], [5.272, 6.877, 17.609], [10.271, 9.319, 19.839], [5.038, 1.71, 14.94], [1.54, 7.965, 21.679], [9.319, 8.626, 16.317], [3.474, 7.949, 17.844], [3.29, 6.854, 21.965], [6.789, 6.854, 21.966], [1.541, 9.44, 23.065], [3.59, 4.601, 17.956], [1.411, 10.497, 14.912], [3.417, 6.561, 19.766], [5.046, 0.191, 21.479], [10.293, 3.043, 23.487], [8.542, 9.438, 23.065], [6.789, 3.044, 23.488], [1.544, 2.715, 21.676], [1.544, 4.189, 23.064], [8.577, 0.14, 19.434], [3.293, 3.043, 23.489], [5.492, 9.354, 18.034], [5.331, 5.601, 19.255], [6.79, 1.605, 21.964], [10.417, 6.517, 19.788], [8.779, 0.798, 14.765], [8.544, 4.189, 23.064], [4.897, 0.244, 19.31], [6.77, 1.007, 19.782], [5.739, 3.302, 14.098], [10.292, 1.602, 21.963], [5.042, 5.44, 21.478], [6.408, 4.359, 18.237], [5.226, 10.072, 12.114], [4.599, 1.372, 17.697], [10.25, 1.491, 19.81], [8.118, 8.934, 18.578], [3.782, 4.411, 13.732], [9.528, 4.382, 14.831], [1.425, 1.284, 17.688], [2.661, 8.719, 14.789], [5.514, 4.694, 15.605], [3.305, 9.425, 16.578], [7.386, 5.807, 10.88], [2.994, 1.349, 14.546], [8.973, 4.426, 12.226], [7.59, 9.877, 13.884], [3.016, 2.597, 17.959], [3.503, 4.968, 15.832], [6.662, 9.509, 15.644], [8.283, 6.576, 17.677], [5.04, 0.05, 16.162], [1.304, 3.706, 18.747], [1.162, 4.825, 13.366], [9.42, 1.381, 11.646]]}, "run_times": ["melt and quench of 2 cells with the learned potential PET-MAD, 64 runs (166 atoms): 2,126 to 6,181 s each on 4 vCPUs (AMD EPYC, Intel Xeon).", "r²SCAN relaxation, 127 runs (166 atoms): 137 to 1,280 s each on 16 vCPUs (AMD EPYC, Intel Xeon).", "HSE06 single point, 4 runs (166 atoms): 487 to 764 s each on 16 vCPUs (AMD EPYC, Intel Xeon)."]}